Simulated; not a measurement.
{"formula": "TiV3", "space_group": "Cmcm", "property": "magnetocrystalline anisotropy and orbital moments", "method": {"name": "r²SCAN with spin–orbit coupling, in the projected form, by second variation, summed by tetrahedra, without the spins' canting", "program": "dft", "known_error": "On 20 ferromagnetic metals in our tests, given their measured structures and orders, it had the measured easy direction for 16 and the anisotropy constant within a factor of two for 10, but another order can reverse its sign. r²SCAN has no unique form for spins that can tilt. On 60 random magnets with small cells, in the DFT code but with smearing, older PAW data and coarser k-meshes, the spin–orbit part in its multicollinear form, which we trust less, differed from the projected form's by a median of 21%, and had the other sign for 6."}, "notes": ["The anisotropy is for 0 K, and includes the dipolar energy. We haven't tested the orbital moments against measurements.", "The remaining notes are on the crystal's structure and ground state.", "r²SCAN can give a metal moments that are too large, or that the real one lacks, and can choose the wrong order.", "r²SCAN's large moments on V made several metals' volumes over 5% too large in our tests."], "caution": "Some of these results are doubtful; see the notes after them.", "structure": {"cell": {"a": 6.215, "b": 8.819, "c": 4.325}, "sites": [["Ti", "4c", 0, 0.1286, 0.25], ["V", "4c", 0, 0.6273, 0.25], ["V", "8g", 0.2379, 0.3769, 0.25]], "relaxed_in": "r²SCAN", "starting_structure": "a calculated one from the Alexandria database"}, "values": {"anisotropy_constant_MJ_per_m3": 0.0004, "anisotropy_energy_meV_per_magnetic_atom": 0.0, "hard_axis": "[110]", "direction_is_clear_of_the_k_point_error": false, "spin_magnetisation_T": 0.28, "orbital_moments_μB": {"spins along [2 −1 0]": {"Ti": -0.006, "V1": -0.012, "V2": -0.02}, "spins along c": {"Ti": -0.007, "V1": -0.013, "V2": -0.021}}}, "ground_state": {"method": "r²SCAN", "program": "dft", "energy_above_hull_meV_per_atom": null, "magnetic_order": "ferrimagnetic"}, "notes_on_the_results": {"notes": ["In the calculated order, spins are opposed in 3/4 of the V1–V2 pairs at 2.62 Å and in 3/4 at 2.66 Å. An element's sites are numbered as they come in the structure. The real crystal's pattern can be another.", "Spin–orbit coupling is added to the collinear state by second variation. In r²SCAN the spin moments within atomic spheres are Ti 0.36 and 0.32; V1 −0.70 and −0.92; V2 −1.55 to 1.57 μB. The magnetic atoms are taken to be those of V1 and V2.", "The easiest direction comes out as [2 −1 0]. Spins along c cost 0.0000 meV per magnetic atom more, and along [110], the hardest, 0.0083. The barrier between the first two is K = 0.0004 MJ/m³, to within about 0.0180 from the k-points and how they are summed. K is too near its error, so which direction is easier isn't settled. The order has less symmetry than the crystal, and these directions are for one of its domains.", "In meV per magnetic atom, the energy along c less that along [2 −1 0] is made of −0.0043 from spin–orbit coupling in second variation with smearing, −0.0005 from removing the smearing and +0.0048 from the dipolar fields between the atoms (without a sample's shape). Half the change in each element's spin–orbit energy is Ti +0.0006, V −0.0049. That splits what two elements cause together equally between them, and would add up to the first part if second order were exact.", "Orbital moments are means over a site's atoms, projected on orthogonalised (Löwdin) atomic orbitals, in second variation, and positive where parallel to the atom's spin.", "The anisotropy field 2|K|/M would be 0.0036 T and the hardness 0.08, but no field, magnetic hardness or energy product is given as a value, since K's sign isn't settled.", "The dipolar part is summed over the spin density of the run without spin–orbit coupling. It leaves out each atom's field on itself, taking an atom to be all the points that lie nearest to it. With touching spheres as the atoms, it would be +0.0053 meV per magnetic atom, in place of +0.0048.", "In its projected form, r²SCAN sees the spin density only along the direction that is being tested, so a tilt of the spins away from that direction has no exchange field. Symmetry lets the spins cant when they lie along some of these directions. The projected form leaves out the energy of that canting, which can exceed the whole anisotropy, and reverse its sign.", "The finest k-mesh has 2,800 points. The directions' energies are summed on it by tetrahedra, which have no smearing but converge more slowly with the k-mesh. The density, the spin and orbital moments and the elements' shares have a Gaussian smearing of 0.1 eV. The PAW data and the cutoff, of 429 eV, are the defaults of the DFT code.", "The remaining notes are on the crystal's structure and ground state.", "In its magnetic order, a distortion strains the crystal by up to 0.4% and shifts atoms by up to 0.07 Å, which is averaged out in the structure that is given.", "The energy above the hull isn't given."]}, "run_times": {"this_property": ["r²SCAN single point (8 atoms, 350 k-points, spin-polarised): 77 s on 4 vCPUs (Intel Xeon).", "NumPy and SciPy, dipolar sum over the spin density: 4 s on 4 vCPUs (Intel Xeon).", "r²SCAN single point with force-theorem magnetic anisotropy, continued from the converged state (8 atoms, 350 k-points, 2,800-point k-mesh for the non-self-consistent bands, spin-polarised): 12 min on 4 vCPUs (Intel Xeon).", "Together these used 52 vCPU-minutes."]}}